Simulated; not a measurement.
{"formula": "NiSn4", "space_group": "Fddd", "property": "optical response and colour of a metal", "method": {"name": "r²SCAN", "program": "dft", "known_error": "In our tests on 21 metals, its reflectance near 633 nm missed the measured one by 4 percentage points in the median, but by 19 to 28 in copper, TiN and AuAl₂, and in an earlier test by 38 in VN."}, "notes": ["The spectrum is that of independent particles, without local fields or spin–orbit coupling. The free electrons' damping isn't calculated, but taken as 0.1 eV. The transitions between bands are smeared by 0.1 eV, and their lifetimes, which would smooth peaks and dips, are left out.", "A reflectance is a flat surface's at normal incidence, and the colour is that of its mirror reflection in daylight. They and ε are means over polarisations. The film is free-standing and has that mean ε, and the sunlight is AM1.5G. The sphere is far smaller than the wavelength, and a value for a range is a mean over photon energy.", "The lowest plasmon is taken as the first energy at which ε₁ rises through zero with an ε₂ under 2, or under 5 if that zero is sharp. The strongest peak of energy loss can lie far higher. Over 8 eV ε₁ often grazes zero, so the plasmon can be many eV wide, and another zero could have counted. Its energy hasn't been tested against measurement.", "The remaining notes are on the crystal's structure and ground state.", "r²SCAN puts grey tin, the reference for Sn, about 0.1 eV per atom too far below white tin, the metal (against the real difference in Mehl et al., arXiv:2010.07168). So a metal's formation energy can be about 0.1 eV too high for each Sn atom, as our fit to measured intermetallics also finds, with a wide scatter. That changes its energy above the hull only where elemental Sn is a competing phase."], "caution": "The crystal's structure or ground state is in some doubt; see the notes after the results.", "values": {"unscreened_plasma_energy_of_free_electrons_eV": 4.46, "least_unscreened_plasma_energy_over_polarisations_eV": 4.24, "polarisation_of_plasmon_and_onset": "none, as they are those of the mean ε", "lowest_plasmon_eV": 14.1, "interband_onset_eV": null, "reflectance_percent": {"450 nm": 68, "550 nm": 64, "633 nm": 66, "650 nm": 66}, "permittivity_at_633_nm": {"ε1": -7.7, "ε2": 35}, "interband_ε2": {"0.5 eV": 77, "0.75 eV": 54, "1 eV": 42, "1.25 eV": 39, "1.5 eV": 43, "2 eV": 34, "3 eV": 20, "5 eV": 5.5}, "plasmonic_quality_−ε1/ε2_at_633_nm": 0.22, "colour_CIELAB": {"L*": 85, "a*": 2, "b*": -2, "C*": 3}, "sunlight_absorbed_by_an_opaque_piece_percent": 33, "daylight_through_a_10_nm_film_percent": 13, "width_of_hyperbolic_range_eV": 0.0, "absorption_of_a_small_sphere_in_water_um2_per_um3": {"400 to 700 nm": 8.9, "700 to 1350 nm": 3.4}, "mean_interband_ε2_from_800_to_2500_nm": 48}, "structure": {"origin_choice": 2, "cell": {"a": 6.722, "b": 11.115, "c": 12.652}, "sites": [["Ni", "8a", 0.125, 0.125, 0.125], ["Sn", "32h", 0.0885, 0.3449, 0.0116]], "relaxed_in": "r²SCAN", "starting_structure": "a calculated one from the Open Quantum Materials Database"}, "ground_state": {"method": "r²SCAN", "program": "dft", "energy_above_hull_meV_per_atom": 105, "magnetic_order": "none"}, "notes_on_the_results": {"notes": ["The free electrons' plasma energy is 4.46 eV (4.5 along a, 4.6 along b and 4.2 along c). The mean ε₁ first rises through zero at 1.24 eV, but with an ε₂ of 40 that is too damped to count as a plasmon. The lowest zero that is sharp, or has little loss, is the plasmon at 14.10 eV.", "The mean ε₂ of the transitions between bands is already over 1 at 0.3 eV, the lowest energy that is looked at, so no onset is given. A clear window, in which it stays under 1 just above the plasmon, is looked for only where the plasmon lies under 5 eV.", "At 633 nm, by axis, ε is −15 + 39i along a, −9.8 + 34i along b and 2.0 + 33i along c. Depending on the polarisation, it reflects 71% along a, 67% along b and 60% along c, a contrast of 11 points.", "The absorption of a small sphere of it in water has no strong, clear peak between 0.5 and 5 eV, but rises to 77 μm² per μm³ by 5 eV. The sphere's plasmon needs ε₁ near −3.5 and a small ε₂.", "From 1.00 eV to 2.24 eV, ε₁ is negative for one polarisation and positive for another. But to count as hyperbolic it has to be larger in size than ε₂ in both, and no such range is 0.05 eV wide. Within that stretch it comes nearest at 1.59 eV, where ε is −8.6 + 55i along a, 3.0 + 47i along b and 5.1 + 33i along c.", "The remaining notes are on the crystal's structure and ground state.", "The crystal's relaxation moved far from the starting structure.", "The crystal's relaxation began in space group Fdd2 with 10 atoms in the primitive cell, and ended within 0.03 Å of the higher symmetry of space group Fddd.", "Another structure of this formula, one built by analogy in space group Ccce, lies 22 meV per atom below the crystal."]}, "run_times": {"this_property": ["r²SCAN single point with independent-particle optics (10 atoms, 256 k-points, 153 bands, k·p interpolation between the k-points): 93 s on 4 vCPUs (AMD EPYC)."]}}